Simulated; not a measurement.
{"formula": "SiC", "space_group": "P3m1", "property": "Seebeck coefficient against doping and temperature", "of": {"carriers": "holes"}, "method": {"name": "Boltzmann equation at a constant relaxation time, on r²SCAN's bands with spin–orbit coupling", "program": "The DFT code and BoltzTraP2 26.3.1", "known_error": "In our only tests with gaps over 1 eV in r²SCAN, on three oxides and TiCoSb, whose gaps reach 2.2 eV, it fell short of all 14 measured coefficients, typically by a third. Our checks add no k-points between the lines that a note describes, so a value can occasionally be off by several times what they show, above all where many bands cross near an edge, as in a supercell."}, "notes": ["Each mass is that of one parabolic band with as many holes and the same conductivity or Seebeck coefficient.", "While one sign of carrier conducts, the coefficient depends on how the relaxation time changes with energy, and not on its length. The second set of values has scattering in proportion to the density of states, which in doped crystals missed measurements by more, nearly always falling short, and sometimes had the wrong sign.", "The highest power factor is sought among the dopings of 10¹⁷ to 10²¹ per cm³ that give the coefficient the carriers' own sign, and leave the Fermi level within 0.5 eV of the gap.", "Doping only moves the Fermi level in the static crystal's bands, which is crude at 10²¹ per cm³. Phonon drag and polarons are left out, and whether the crystal can be so doped or so heated isn't calculated.", "The remaining notes are on the crystal's structure and ground state.", "The gap in r²SCAN is typically 20 to 30% too narrow, by our tests."], "caution": "Some of these results are doubtful; see the notes after them.", "structure": {"cell": {"a": 3.079, "c": 52.865}, "sites": [["Si", "1a", 0, 0, 0], ["Si", "1a", 0, 0, 0.0953], ["Si", "1a", 0, 0, 0.238], ["Si", "1a", 0, 0, 0.4285], ["Si", "1a", 0, 0, 0.5238], ["Si", "1a", 0, 0, 0.7142], ["Si", "1a", 0, 0, 0.8095], ["Si", "1b", "1/3", "2/3", 0.0477], ["Si", "1b", "1/3", "2/3", 0.1905], ["Si", "1b", "1/3", "2/3", 0.3333], ["Si", "1b", "1/3", "2/3", 0.4761], ["Si", "1b", "1/3", "2/3", 0.619], ["Si", "1b", "1/3", "2/3", 0.7619], ["Si", "1b", "1/3", "2/3", 0.9048], ["Si", "1c", "2/3", "1/3", 0.1429], ["Si", "1c", "2/3", "1/3", 0.2856], ["Si", "1c", "2/3", "1/3", 0.3809], ["Si", "1c", "2/3", "1/3", 0.5714], ["Si", "1c", "2/3", "1/3", 0.6667], ["Si", "1c", "2/3", "1/3", 0.8571], ["Si", "1c", "2/3", "1/3", 0.9524], ["C", "1a", 0, 0, 0.0357], ["C", "1a", 0, 0, 0.131], ["C", "1a", 0, 0, 0.2738], ["C", "1a", 0, 0, 0.4642], ["C", "1a", 0, 0, 0.5595], ["C", "1a", 0, 0, 0.7499], ["C", "1a", 0, 0, 0.8453], ["C", "1b", "1/3", "2/3", 0.0835], ["C", "1b", "1/3", "2/3", 0.2262], ["C", "1b", "1/3", "2/3", 0.3691], ["C", "1b", "1/3", "2/3", 0.512], ["C", "1b", "1/3", "2/3", 0.6548], ["C", "1b", "1/3", "2/3", 0.7977], ["C", "1b", "1/3", "2/3", 0.9406], ["C", "1c", "2/3", "1/3", 0.1786], ["C", "1c", "2/3", "1/3", 0.3213], ["C", "1c", "2/3", "1/3", 0.4166], ["C", "1c", "2/3", "1/3", 0.6071], ["C", "1c", "2/3", "1/3", 0.7024], ["C", "1c", "2/3", "1/3", 0.8928], ["C", "1c", "2/3", "1/3", 0.9881]], "relaxed_in": "r²SCAN", "starting_structure": "a calculated one from the Materials Project"}, "values": {"net_doping_per_cm3": [1e+18, 1e+19, 1e+20, 1e+21], "seebeck_coefficient_microvolt_per_K": {"300 K": [591, 395, 213, 79], "600 K": [703, 505, 311, 133], "900 K": [756, 558, 360, 171]}, "seebeck_coefficient_with_scattering_by_density_of_states_microvolt_per_K": {"300 K": [524, 326, null, 62], "600 K": [637, 439, 250, null], "900 K": [700, 502, 308, 133]}, "seebeck_coefficient_by_axis_microvolt_per_K": {"a": {"300 K": [588, 391, 210, 78], "600 K": [702, 504, 310, 133], "900 K": [756, 558, 361, 172]}, "c": {"300 K": [null, null, null, null], "600 K": [null, null, null, null], "900 K": [null, null, null, null]}}, "conductivity_over_relaxation_time_1e18_per_ohm_m_s": {"300 K": [0.011, 0.11, null, null], "600 K": [null, null, null, null], "900 K": [null, null, null, null]}, "conductivity_over_relaxation_time_by_axis_1e18_per_ohm_m_s": {"a": {"300 K": [0.016, 0.16, 1.6, 19], "600 K": [0.017, 0.17, 1.7, 19], "900 K": [0.018, 0.18, 1.8, 19]}, "c": {"300 K": [null, null, null, null], "600 K": [null, null, null, null], "900 K": [null, null, null, null]}}, "undoped_seebeck_coefficient_microvolt_per_K": {"900 K": null}, "undoped_seebeck_coefficient_with_scattering_by_density_of_states_microvolt_per_K": {"900 K": -1114}, "undoped_seebeck_coefficient_by_axis_microvolt_per_K": {"a": {"900 K": -723}, "c": {"900 K": null}}, "undoped_conductivity_over_relaxation_time_1e18_per_ohm_m_s": {"900 K": 3.5e-05}, "undoped_conductivity_over_relaxation_time_by_axis_1e18_per_ohm_m_s": {"a": {"900 K": 5.2e-05}, "c": {"900 K": null}}, "undoped_carriers_of_each_sign_per_cm3": {"900 K": 510000000000000.0}, "fermi_level_below_the_valence_band_top_eV": {"300 K": [-0.11, -0.05, 0.02, 0.16], "600 K": [-0.28, -0.16, -0.03, 0.15], "900 K": [-0.47, -0.29, -0.1, 0.12]}, "conductivity_mass_in_electron_masses": {"300 K": [2.5, 2.5, null, null], "600 K": [null, null, null, null], "900 K": [null, null, null, null]}, "seebeck_mass_in_electron_masses": {"300 K": [2.1, 2.1, 2.3, 2.8], "600 K": [2.5, 2.5, 2.6, 2.6], "900 K": [2.5, 2.5, 2.5, 2.5]}, "highest_power_factor_over_relaxation_time_1e10_W_per_m_K2_s": {"300 K": null, "600 K": null, "900 K": null}, "doping_at_that_power_factor_per_cm3": {"300 K": null, "600 K": null, "900 K": null}, "seebeck_coefficient_at_that_power_factor_microvolt_per_K": {"300 K": null, "600 K": null, "900 K": null}, "with_a_coefficient_of_at_least_100_microvolt_per_K": {"highest_power_factor_over_relaxation_time_1e10_W_per_m_K2_s": {"300 K": null}, "doping_at_that_power_factor_per_cm3": {"300 K": null}, "seebeck_coefficient_at_that_power_factor_microvolt_per_K": {"300 K": null}}, "gap_of_these_bands_eV": 1.97}, "ground_state": {"method": "r²SCAN", "program": "dft", "energy_above_hull_meV_per_atom": 0, "magnetic_order": "none"}, "notes_on_the_results": {"notes": ["The bands have a gap of 1.97 eV, against a gap of 1.97 eV without spin–orbit coupling.", "The sums count the calculated bands' states within 1.2 eV of the band edges, with BoltzTraP2's limit on the Fermi function's argument (fd._FD_XMAX) set to 60. For the second set, our script finds the mean squared velocity at each energy in bins of 0.005 meV, on up to eight randomly shifted k-meshes.", "BoltzTraP2 interpolated the bands from 252 k-points that symmetry leaves distinct, and misses further points near the edges by about 7 meV. The crystal's lattice planes lie up to 52.9 Å apart, so each k-point near a band edge was put on a line of 16 across the zone, at right angles to those planes. As a check, the sums were repeated with lines of half as many, and with a Fourier series that is smoother from one line to the next, each time with other random shifts. That changes the given tables of Seebeck coefficients and conductivities by 5% or less, with a coefficient's size taken as at least 86 μV/K and at most 500. Any that it changes by over 5%, or doesn't give, is null, as is an axis's coefficient wherever its conductivity is. So is any mass or power factor that rests on one, or itself changes by over 10%, or whose best doping isn't settled.", "The undoped values hang on the gap, and the coefficient above all on the assumption that electrons and holes have the same relaxation time. At 900 K they hold only for a perfect crystal, since a real one's defects can outnumber so few carriers. At 300 and 600 K so few carriers cross the gap that they aren't given.", "The values without an axis are for grains of all orientations side by side. It can conduct under 5% as well along c as it does at best, so the coefficient there is of little use."]}, "run_times": {"this_property": ["r²SCAN+SOC single point with band energies, 2 runs (42 atoms, 64 k-points): 34 s (bands at 19 k-points) and 66 s (bands at 55 k-points) on 16 vCPUs (AMD EPYC).", "r²SCAN+SOC single point with band energies (42 atoms, 64 k-points, bands at 224 k-points): 8.2 min on 16 vCPUs (Intel Xeon).", "BoltzTraP2, band interpolation and Boltzmann transport, 3 runs (42 atoms, 100 bands): from 5.7 min (132 irreducible k-points) to 32 min (252 irreducible k-points) on 4 vCPUs, summing to 55 min.", "Together these used 6.3 vCPU-hours."]}}